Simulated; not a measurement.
{"material": "amorphous Hf₇₆Si₂₄ oxide", "family": "amorphous high-κ oxides", "design": {"base": "Hf", "second": "Si", "second_percent": 24, "third": null, "third_percent": 0, "fourth": null, "fourth_percent": 0, "nitrogen": 0}, "nominal_atomic_percent": {"Hf": 25.33, "O": 66.67, "Si": 8.0}, "method": "One cell of this glass, which learned potentials quenched from the melt and DFT then relaxed. One cell's values scatter about the glass's. Springs kept the hot anions from pairing. So fast a quench leaves more disorder than a real glass has, and the composition may really crystallise or unmix. VASP then calculated the cells in r²SCAN+rVV10 at one k-point, without spin. A cell counts as relaxed if no force is over 0.15 eV/Å. A learned potential proposes how the ions follow a strain or a field, and directions in which it slides are pinned. That can leave one cell's modulus a fifth too high. The moduli are Voigt's averages, an upper bound. Neighbours are counted within 1.32 times the cation's usual distance to its three nearest anions, and their means are over the cations. The mean bond length averages each kind of bond's median. The formation energy is from the elements' crystals and molecules, whose runs had their own cutoff and k-meshes, with no correction. The electrons' responses are plain r²SCAN's. The spectrum is of independent electrons on a finer mesh, with the empty bands raised by HSE06's shift. Tauc's line is fitted where α is 30,000 to 200,000 per cm, and no gap is given where it ends well below the cells' lowest transitions. The index is at 633 nm, from ε∞ in a finite field, with that spectrum's dispersion.", "check_against_measurements": {"summary": "Against measurements on dense films and bulk glasses of oxides and oxynitrides, this method's mean error, and its root-mean-square error in a change, were: density 1% low and 5% (45 cases); Young's modulus 18% low and 21% (29 cases); index 1% high and 3% (34 cases); dielectric constant κ 3% low and 37% (76 cases); Tauc gap 13% low and 23% (31 cases, and 1 with no value). Over amorphous materials of all sorts, they were 1% high and 2% for 50 bond lengths, and 1% high and 13% for 53 coordination numbers. No formation energy or thermal conductivity was compared.", "properties": {"density": {"bar": "met", "least_change_taken_as_resolved": "12%"}, "Young's modulus": {"bar": "missed, with an error in a change of 21% (23% among films), against a bar of 11% and 64% for predicting no change", "least_change_taken_as_resolved": "26%"}, "refractive index": {"bar": "missed, with an error in a change of 4.1% among films, against a bar of 3.5% and 19% for predicting no change", "least_change_taken_as_resolved": "7%"}, "dielectric constant κ": {"bar": "missed, with an error in a change of 37% (45% among films), against a bar of 15% and 90% for predicting no change", "least_change_taken_as_resolved": "57%"}, "Tauc gap": {"bar": "missed, with an error in a change of 23%, against a bar of 9% and 39% for predicting no change", "least_change_taken_as_resolved": "26%"}, "mean bond length": {"bar": "missed, with an error in a change of 2.7% among films, against a bar of 2% and 22% for predicting no change", "least_change_taken_as_resolved": "4%"}, "mean coordination number": {"bar": "missed, with an error in a change of 13% (15% among films), against a bar of 10% and 69% for predicting no change", "least_change_taken_as_resolved": "17%"}}}, "atoms_in_the_cell": {"Hf": 25, "O": 66, "Si": 8}, "density_g_per_cm3": 7.585, "youngs_modulus_gpa": 111.887, "mean_coordination": 5.758, "mean_bond_length_angstrom": 2.02, "formation_energy_ev_per_atom": -3.511, "static_dielectric_constant": 16.059, "refractive_index": 1.943, "tauc_gap_ev": 5.496, "bulk_modulus_gpa": 112.142, "shear_modulus_gpa": 41.946, "electronic_dielectric_constant": 3.68, "hse06_gap_between_levels_at_gamma_ev": 5.398, "failures": [], "structure_from_the_learned_potential": {"cubic_cell_side_angstrom": 10.824, "positions_angstrom": {"Hf": [[2.473, 7.432, 3.314], [4.441, 8.735, 0.192], [4.799, 1.053, 2.66], [6.405, 4.009, 4.301], [2.195, 7.667, 8.017], [3.334, 3.956, 1.991], [2.499, 1.035, 0.402], [5.729, 8.892, 3.205], [9.749, 9.369, 9.042], [0.065, 2.878, 2.822], [3.408, 10.281, 5.609], [0.788, 4.242, 10.7], [9.585, 6.306, 0.894], [4.544, 6.815, 6.041], [1.574, 4.788, 5.005], [4.224, 5.679, 9.776], [10.351, 0.273, 5.857], [7.283, 1.088, 6.823], [1.328, 8.141, 0.224], [9.561, 2.287, 8.496], [5.795, 2.665, 10.162], [8.09, 8.704, 6.132], [6.907, 4.307, 7.382], [1.069, 10.397, 3.106], [2.033, 1.949, 7.511]], "O": [[9.38, 2.3, 6.2], [2.772, 0.715, 2.55], [6.234, 7.753, 6.961], [7.986, 8.462, 8.507], [1.604, 2.838, 1.201], [10.049, 7.988, 10.6], [8.299, 10.745, 5.578], [4.816, 3.063, 3.232], [3.42, 8.665, 6.703], [9.213, 7.326, 5.334], [7.662, 5.849, 0.771], [7.388, 2.639, 8.502], [5.113, 5.109, 0.848], [2.477, 1.835, 9.452], [2.4, 9.311, 4.174], [2.696, 9.895, 0.152], [5.665, 7.311, 9.764], [8.673, 0.494, 8.215], [7.246, 2.682, 0.628], [10.269, 4.311, 1.485], [0.658, 6.716, 4.047], [4.467, 7.752, 4.182], [6.312, 5.598, 3.133], [5.935, 10.483, 7.059], [9.416, 7.283, 2.624], [5.557, 5.111, 5.922], [9.275, 10.566, 10.592], [6.801, 0.918, 2.557], [0.584, 0.412, 1.154], [3.247, 7.718, 1.473], [0.92, 6.19, 0.652], [5.275, 4.147, 8.909], [7.31, 5.917, 8.398], [7.181, 8.709, 4.379], [4.885, 10.618, 4.254], [8.045, 4.587, 5.552], [9.274, 1.568, 1.813], [9.987, 9.382, 6.972], [10.287, 2.198, 10.376], [0.984, 8.993, 9.049], [3.797, 6.262, 7.878], [5.497, 0.996, 9.281], [10.472, 9.323, 4.272], [0.649, 3.655, 8.571], [0.766, 6.374, 8.152], [1.688, 0.469, 5.789], [0.998, 8.648, 2.134], [4.32, 2.12, 0.794], [10.37, 3.949, 4.39], [2.302, 3.469, 6.294], [3.042, 5.505, 3.122], [5.069, 10.091, 1.559], [10.023, 5.227, 9.747], [7.892, 3.199, 3.216], [10.783, 4.942, 6.408], [9.123, 4.21, 7.696], [2.927, 7.383, 9.891], [0.227, 1.109, 7.699], [3.67, 0.633, 7.372], [2.844, 4.585, 10.733], [2.636, 6.416, 5.553], [1.883, 3.408, 3.506], [4.508, 9.477, 9.114], [5.906, 7.649, 1.568], [10.77, 1.101, 3.917], [6.372, 2.632, 5.973]], "Si": [[9.524, 3.962, 5.835], [6.737, 7.398, 8.513], [10.607, 5.058, 8.149], [10.132, 7.672, 4.03], [4.864, 10.752, 8.27], [7.733, 2.111, 2.06], [6.297, 6.033, 1.583], [10.003, 0.912, 0.509]]}}, "structure_relaxed_by_dft": {"cubic_cell_side_angstrom": 10.793, "positions_angstrom": {"Hf": [[2.468, 7.431, 3.282], [4.429, 8.711, 0.191], [4.783, 1.06, 2.648], [6.379, 4.01, 4.29], [2.204, 7.616, 7.935], [3.317, 3.965, 2.007], [2.497, 1.026, 0.404], [5.731, 8.895, 3.193], [9.737, 9.346, 8.994], [0.057, 2.868, 2.817], [3.4, 10.278, 5.586], [0.793, 4.194, 10.663], [9.555, 6.26, 0.873], [4.538, 6.818, 6.003], [1.578, 4.812, 4.985], [4.207, 5.669, 9.758], [10.322, 0.288, 5.841], [7.264, 1.087, 6.803], [1.32, 8.097, 0.179], [9.531, 2.292, 8.478], [5.788, 2.653, 10.131], [8.078, 8.678, 6.121], [6.868, 4.297, 7.359], [1.052, 10.352, 3.082], [2.024, 1.963, 7.483]], "O": [[9.348, 2.299, 6.191], [2.764, 0.707, 2.552], [6.205, 7.737, 6.941], [7.968, 8.446, 8.474], [1.594, 2.813, 1.208], [10.024, 7.948, 10.546], [8.277, 10.714, 5.563], [4.801, 3.067, 3.226], [3.443, 8.676, 6.679], [9.19, 7.279, 5.333], [7.627, 5.821, 0.749], [7.36, 2.62, 8.478], [5.077, 5.114, 0.871], [2.462, 1.843, 9.429], [2.387, 9.288, 4.166], [2.676, 9.853, 0.156], [5.657, 7.291, 9.745], [8.659, 0.483, 8.192], [7.234, 2.666, 0.635], [10.229, 4.289, 1.48], [0.663, 6.689, 4.027], [4.454, 7.745, 4.154], [6.304, 5.605, 3.135], [5.922, 10.442, 7.038], [9.384, 7.243, 2.604], [5.532, 5.104, 5.898], [9.238, 10.518, 10.566], [6.79, 0.89, 2.56], [0.588, 0.393, 1.143], [3.247, 7.645, 1.442], [0.917, 6.147, 0.648], [5.257, 4.134, 8.886], [7.298, 5.908, 8.361], [7.181, 8.683, 4.363], [4.88, 10.603, 4.243], [8.011, 4.584, 5.528], [9.258, 1.546, 1.818], [9.965, 9.351, 6.931], [10.27, 2.181, 10.35], [0.997, 8.972, 8.985], [3.833, 6.259, 7.857], [5.474, 0.97, 9.279], [10.435, 9.28, 4.243], [0.643, 3.629, 8.532], [0.737, 6.36, 8.18], [1.683, 0.496, 5.777], [1.018, 8.605, 2.109], [4.304, 2.125, 0.797], [10.349, 3.945, 4.382], [2.31, 3.485, 6.272], [3.055, 5.493, 3.222], [5.038, 10.084, 1.546], [9.967, 5.163, 9.734], [7.874, 3.179, 3.224], [10.757, 4.944, 6.395], [9.086, 4.203, 7.663], [2.913, 7.351, 9.836], [0.224, 1.106, 7.687], [3.668, 0.656, 7.351], [2.836, 4.559, 10.707], [2.575, 6.462, 5.661], [1.88, 3.415, 3.489], [4.473, 9.434, 9.078], [5.897, 7.65, 1.559], [10.737, 1.094, 3.908], [6.341, 2.63, 5.958]], "Si": [[9.494, 3.968, 5.817], [6.717, 7.386, 8.49], [10.563, 5.043, 8.13], [10.091, 7.631, 4.015], [4.844, 10.711, 8.245], [7.721, 2.089, 2.067], [6.279, 6.034, 1.582], [9.974, 0.893, 0.508]]}}, "run_times": ["melt and quench on the learned potential PET-MAD-S 1.6 (with VASP's single points, to correct its pressure), 5 runs (99 to 102 atoms): 3,611 to 7,002 s each on 4 vCPUs (AMD EPYC, Intel Xeon).", "r²SCAN+rVV10 relaxation in VASP, 6 runs (99 to 102 atoms): 273 to 834 s each on 16 vCPUs (AMD EPYC, Intel Xeon).", "r²SCAN response to a field in VASP, 4 runs (99 to 102 atoms): 1,213 to 1,761 s each on 16 vCPUs (AMD EPYC).", "r²SCAN+rVV10 force constants in VASP, 4 runs (99 to 102 atoms): 426 to 990 s each on 16 vCPUs (AMD EPYC, Intel Xeon).", "r²SCAN+rVV10 elastic constants in VASP, 6 runs (99 to 102 atoms): 722 to 1,336 s each on 16 vCPUs (AMD EPYC, Intel Xeon).", "HSE06 levels in VASP, 4 runs (99 to 102 atoms): 149 to 331 s each on 16 vCPUs (AMD EPYC, Intel Xeon).", "r²SCAN optical spectrum in VASP, 4 runs (99 to 102 atoms): 424 to 755 s each on 16 vCPUs (AMD EPYC, Intel Xeon).", "melt and quench on the learned potential PET-MAD-S 1.6 (99 atoms): 7,107 s on 4 vCPUs (AMD EPYC)."]}